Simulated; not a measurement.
{"formula": "C10H12O3N2", "space_group": "P1", "property": "band gap", "method": {"name": "HSE06, without phonons or spin–orbit coupling, but for the values that name the coupling", "program": "dft", "known_error": "In our tests on crystals of molecules or rare-gas atoms, HSE06's gap was 2 to 4.6 eV narrower than our G₀W₀'s and 3.8 narrower than one measured band gap, though 0.3 above one edge of absorption."}, "notes": ["Coordinates of k are in the reciprocal axes of the conventional cell."], "values": {"band_gap_eV": 6.13, "gap_type": "indirect", "valence_top_at": "zone-boundary point k = (0, 0, 0.5)", "conduction_bottom_at": "zone-boundary point k = (0, 0.5, 0)", "least_direct_gap_eV": 6.17, "least_direct_gap_at": "zone-boundary point k = (0, 0.5, 0)", "band_gap_with_spin_orbit_eV": 6.13}, "structure": {"cell": {"a": 4.699, "b": 6.052, "c": 9.84, "alpha": 73.67, "beta": 84.32, "gamma": 79.02}, "sites": [["C", "1a", 0, 0, 0], ["C", "1a", 0.0119, 0.4724, 0.3164], ["C", "1a", 0.0481, 0.8953, 0.8734], ["C", "1a", 0.0871, 0.4636, 0.4645], ["C", "1a", 0.1665, 0.2492, 0.2786], ["C", "1a", 0.3512, 0.5996, 0.6059], ["C", "1a", 0.5182, 0.7836, 0.5884], ["C", "1a", 0.6244, 0.3819, 0.9418], ["C", "1a", 0.6546, 0.9381, 0.5756], ["C", "1a", 0.8775, 0.8253, 0.1266], ["H", "1a", 0.1108, 0.0933, 0.3557], ["H", "1a", 0.1026, 0.2551, 0.1741], ["H", "1a", 0.1206, 0.0215, 0.7801], ["H", "1a", 0.2055, 0.0352, 0.0252], ["H", "1a", 0.1514, 0.626, 0.6707], ["H", "1a", 0.2141, 0.739, 0.8977], ["H", "1a", 0.2899, 0.7016, 0.1912], ["H", "1a", 0.4019, 0.2375, 0.274], ["H", "1a", 0.4766, 0.4286, 0.6544], ["H", "1a", 0.7752, 0.0753, 0.5677], ["H", "1a", 0.777, 0.4813, 0.3205], ["H", "1a", 0.846, 0.8494, 0.8526], ["O", "1a", -0.0063, 0.3348, 0.5703], ["O", "1a", 0.2735, 0.6034, 0.4652], ["O", "1a", 0.6158, 0.8195, 0.141], ["N", "1a", 0.0789, 0.677, 0.2096], ["N", "1a", 0.7988, 0.2128, 0.9688]], "relaxed_in": "r²SCAN+rVV10", "starting_structure": "a measured one from the Crystallography Open Database"}, "ground_state": {"method": "r²SCAN+rVV10", "program": "dft", "energy_above_hull_meV_per_atom": 319, "band_gap_eV": 4.97, "magnetic_order": "none"}, "notes_on_the_results": {"notes": ["Spin–orbit coupling doesn't change the gap in r²SCAN on this structure, and so is taken not to change HSE06's.", "The remaining notes are on the crystal's structure and ground state.", "Its volume ends 7% smaller than in the measured structure from which it began. The calculation leaves out thermal and zero-point expansion."]}, "run_times": {"this_property": ["HSE06 single point with band energies (27 atoms, 24 k-points, bands at 4 k-points): 19 s on 16 vCPUs (AMD EPYC).", "r²SCAN single point (27 atoms, 40 k-points): 11 s on 4 vCPUs (AMD EPYC).", "r²SCAN single point (27 atoms, 168 k-points): 17 s on 16 vCPUs (AMD EPYC).", "r²SCAN single point with band energies, 2 runs (27 atoms, 40 k-points): 10 s (bands at 52 k-points) and 13 s (bands at 155 k-points) on 16 vCPUs (AMD EPYC).", "r²SCAN+SOC single point with band energies (27 atoms, 40 k-points, with a search for the band edges over many further k-points): 43 s on 16 vCPUs (AMD EPYC).", "Together these used 28 vCPU-minutes.", "Of these, the runs added for a study of the band edges with spin–orbit coupling (methods run: r²SCAN, r²SCAN+SOC) used 23 vCPU-minutes.", "A calculation may also rest on runs that weren't added for it."]}}